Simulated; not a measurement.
{"formula": "NaYbMo2O8", "space_group": "I-4", "property": "relaxed structure and formation energy", "method": {"name": "r²SCAN", "program": "dft", "known_error": "On oxides and halides in our tests, it missed measured formation enthalpies by 0.07 eV per atom and volumes by 1% on average. Its competing phases and elements may have used any of our builds. Put on one zero, their energies agreed within 0.13 meV per atom in nine of ten, but about one magnetic run in fifty ended in another state."}, "notes": ["A learned potential took the relaxation's first steps, and DFT finished it. No distortion of lower symmetry was looked for, except any that an order of spins or orbitals brings, so the crystal may be unstable against one.", "The values with spin–orbit coupling rest on a further run, with no atom moved and the spins started along c. All the others leave it out.", "The hull is built from a list of measured and predicted phases of these elements, in the same method. Most of those were relaxed by a learned potential and then loosely by DFT, which in a few left the potential's cell as it was.", "In our tests the cohesive energies of 22 transition metals missed by 0.4 eV per atom on average, and a compound carries its elements' errors in proportion.", "A label such as Mo1 counts that element's sites, in the structure's order.", "The formation energy is relative to bcc Na, fcc Yb, bcc Mo and O₂ molecules.", "Our list of phases has no other structure of this formula, so none was compared.", "r²SCAN binds trivalent Yb too weakly, by about 0.6 eV for each Yb atom beyond its usual error, and divalent YbCl₂ by 0.4, in our tests against measurement. It also puts Yb's filled 4f levels too high, which narrows the gap of a compound of divalent Yb or closes it.", "Beside the open 4f shell of trivalent Ce, Eu or Yb, the gap in r²SCAN usually opens at the 4f levels, and was 4 to 8 times too narrow in our tests on five oxides.", "r²SCAN can choose the wrong magnetic order, or give one to a crystal that really has none."], "caution": "Some of these results are doubtful; see the notes after them.", "structure": {"cell": {"a": 5.146, "c": 11.139}, "sites": [["Na", "2a", 0, 0, 0], ["Yb", "2c", 0, 0.5, 0.25], ["Mo", "2b", 0, 0, 0.5], ["Mo", "2d", 0, 0.5, 0.75], ["O", "8g", 0.1481, 0.2442, 0.41], ["O", "8g", 0.1654, 0.7458, 0.8321]], "relaxed_in": "r²SCAN", "before_relaxation": {"source": "a guess, made by putting other elements into another crystal's structure, and relaxing or resizing it with learned potentials", "space_group": "I-4", "cell": {"a": 5.128, "c": 11.146}, "sites": [["Na", "2a", 0, 0, 0], ["Yb", "2c", 0, 0.5, 0.25], ["Mo", "2b", 0, 0, 0.5], ["Mo", "2d", 0, 0.5, 0.75], ["O", "8g", 0.1481, 0.2447, 0.4099], ["O", "8g", 0.1647, 0.7468, 0.8324]]}}, "values": {"formation_energy_eV_per_atom": -2.514, "energy_above_hull_meV_per_atom": 0, "cohesive_energy_eV_per_atom": 5.61, "band_gap_eV": 0.77, "gap_is_direct": true, "least_direct_gap_eV": 0.77, "density_g_per_cm3": 5.81, "volume_Å3_per_atom": 12.29, "magnetic_order": "ferromagnetic", "kind_of_order_is_decided_in_this_method": false, "net_moment_μB_per_formula_unit": 1.0, "formation_energy_with_spin_orbit_eV_per_atom": -2.524, "band_gap_with_spin_orbit_eV": 0.77, "dimensions_of_bonding": 3, "is_polar": false, "nearest_neighbours_Å": {"Mo–O": 1.78, "Yb–O": 2.34, "Na–O": 2.44}, "neighbours": {"Na": "8 O (4 at 2.44 and 4 at 2.45 Å) [NaO₈ triangular dodecahedron]", "Yb": "8 O (4 at 2.34 and 4 at 2.35 Å) [YbO₈ triangular dodecahedron]", "Mo1": "4 O at 1.78 Å [MoO₄ tetrahedron]", "Mo2": "4 O at 1.78 Å [MoO₄ tetrahedron, angles 105 to 118°]", "O1": "1 Mo at 1.78 Å, 1 Yb at 2.34 Å and 1 Na at 2.45 Å", "O2": "1 Mo at 1.78 Å, 1 Yb at 2.35 Å and 1 Na at 2.44 Å"}, "shortest_distances_of_other_pairs_Å": {"Na–Mo": 3.64, "Yb–Mo": 3.64, "Na–Yb": 3.79, "Mo–Mo": 3.79}, "lowest_mixture_of_other_formulas": [{"formula": "Yb2Mo3O12", "space_group": "C2/c", "share_of_atoms": 0.708, "formation_energy_eV_per_atom": -2.578, "structure_is_by_analogy": true}, {"formula": "Na2MoO4", "space_group": "Fd-3m", "share_of_atoms": 0.292, "formation_energy_eV_per_atom": -2.239, "structure_is_from": "the Materials Project"}], "energy_above_that_mixture_meV_per_atom": -35}, "notes_on_the_results": {"notes": ["The lowest orders that were compared lie within 1 meV per magnetic atom of each other, so in this method the crystal would order only below about 10 K, if at all, unless other pairs of spins couple more strongly.", "Through its 8 O, Na shares edges with 4 Yb, and corners with 8 Mo. Through its 8 O, Yb shares edges with 4 Na, and corners with 8 Mo. Through its 4 O, each Mo shares corners with 4 Na and 4 Yb.", "The relaxed crystal is itself among the listed phases, one built by analogy with a form of NaErMo₂O₈.", "The magnetic order is undecided, since the lowest states are too close to rank with confidence.", "The band gap is direct, at Γ. Both edges of the gap belong to the minority spin. The conduction bands are as low at the zone-boundary point k = (0, 0, 1), to within 0.01 eV. Here k is in the reciprocal axes of the conventional cell."]}, "run_times": {"relaxation_and_ground_state": ["The learned potential PET-MAD, first guess at the structure, which DFT may not use (12 atoms): 15 s on 4 vCPUs (AMD EPYC).", "r²SCAN single point, 6 runs (12 atoms): from 6 s (75 k-points, light settings) to 50 s (256 k-points, spin-polarised) on 4 vCPUs, summing to 1.8 min.", "r²SCAN single point, 4 runs (24 atoms, spin-polarised): from 12 s (64 k-points, light settings) to 30 s (128 k-points) on 16 vCPUs (Intel Xeon), summing to 80 s.", "r²SCAN relaxation (12 atoms, 128 k-points, spin-polarised, 6 steps): 9 s on 16 vCPUs (AMD EPYC).", "r²SCAN single point with band energies, 2 runs (12 atoms, 256 k-points, spin-polarised): 19 s (bands at 16 k-points) and 30 s (bands at 143 k-points) on 16 vCPUs (Intel Xeon).", "r²SCAN single point with band energies (12 atoms, 75 k-points, bands at 12 k-points, spin-polarised): 30 s on 4 vCPUs (Intel Xeon).", "r²SCAN+SOC single point with band energies (12 atoms, 75 k-points, bands at 12 k-points): 13 s on 16 vCPUs (Intel Xeon).", "Together these used 50 vCPU-minutes."]}}